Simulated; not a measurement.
{"formula": "Nb2Co2GaSb", "space_group": "I-42d", "property": "spin–orbit splittings at the band edges", "method": {"name": "r²SCAN with spin–orbit coupling", "program": "dft", "known_error": "In our tests on 11 semiconductors with no atom heavier than tellurium, r²SCAN's split-off energies were typically 5% under the measured ones (in Carrier and Wei, arXiv:cond-mat/0403409), while its gaps are usually too narrow, and its spin splittings have had only one test against measurement (Sakano et al., arXiv:1205.3005)."}, "notes": ["The bands, and so the gap, were made self-consistent with spin–orbit coupling, with no atom moved.", "The remaining notes are on the crystal's structure and ground state.", "r²SCAN puts the magnetic metals Cr, Fe and Co too low in energy beside many of their compounds, so one that has been made can seem unstable, most of all where that element is among its competing phases.", "In an intermetallic compound, boride, carbide or silicide of a transition metal, the gap in r²SCAN can be too wide as well as too narrow."], "caution": "The crystal's structure or ground state is in some doubt; see the notes after the results.", "structure": {"cell": {"a": 5.817, "c": 11.602}, "sites": [["Nb", "8c", 0, 0, 0.2428], ["Co", "8d", 0.2483, 0.25, 0.125], ["Ga", "4a", 0, 0, 0], ["Sb", "4b", 0, 0, 0.5]], "relaxed_in": "r²SCAN", "starting_structure": "a calculated one from the Open Quantum Materials Database"}, "values": {"r²SCAN_gap_without_the_coupling_eV": 0.98, "r²SCAN_gap_with_the_coupling_eV": 0.96, "valence_top_at": "Γ", "conduction_bottom_at": "Γ", "valence_spin_splitting_meV": 0, "valence_spin_splitting_coefficient_α_eV_Å": "under 0.05", "conduction_spin_splitting_meV": 0, "conduction_spin_splitting_coefficient_α_eV_Å": "under 0.05"}, "ground_state": {"method": "r²SCAN", "program": "dft", "energy_above_hull_meV_per_atom": 15, "magnetic_order": "none"}, "notes_on_the_results": {"notes": ["Without the coupling, neither edge is a threefold level that lies clear of the other bands, so no split-off energy is given.", "Spins at the valence edge: the band's two branches lie within 1 meV of each other. Near Γ they have no splitting that is linear in k, or one with a coefficient under 0.05 eV Å. The fit gives about 0.018, which is too small to be resolved here.", "Spins at the conduction edge: the band's two branches lie within 1 meV of each other. Near Γ they have no splitting that is linear in k, or one with a coefficient under 0.05 eV Å. The fit gives about 0.033, which is too small to be resolved here.", "The remaining notes are on the crystal's structure and ground state.", "The crystal lies 15 meV per atom above another structure of this formula, one from our own calculations in space group R3m."]}, "run_times": {"this_property": ["r²SCAN+SOC single point with band energies (12 atoms, 75 k-points, with a search for the band edges over many further k-points): 49 s on 16 vCPUs (AMD EPYC)."]}}